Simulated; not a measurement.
{"film": "amorphous InGaZnO₄", "defect": "one H in an oxygen vacancy", "method": "Plane-wave PAW DFT in VASP 6.6.1, with the potentials In_d, Ga_d_GW, Zn, O and H, at 450 eV, in a periodic amorphous cell of about 72 metal atoms, made self-consistent at the one k-point (¼, ¼, ¼). Each run begins with a rough one in PBEsol, which in a charged cell gives a BRMIX warning, as it starts from neutral atoms. Every run is a single point at a structure that r²SCAN relaxed in our DFT code, in a cell that a learned potential had quenched. A defect's structure is a minimum from a search about one site. It needn't be the lowest there, nor its charge the stable one. The cell has one defect for about 100 O, and a uniform background cancels any charge. Its O are matched to the perfect film's by the least movement, which also names any vacant site, and a distance from the defect is from the nearest of that site and its H. r²SCAN and LAK are meta-GGAs, and HSE06 is a screened hybrid. A shift is a core electron's binding energy, as XPS sees it, less its element's mean in the perfect cell. An initial-state shift has no hole, and is that of the depth of r²SCAN's 1s level, for the metals too. A shift with the hole comes from the cost in total energy of taking an electron from one atom's O 1s, In 3d, Ga 2p or Zn 2p shell and out of the cell, while the valence electrons relax, without spin, and the atoms and the other core electrons are held. That cost less the 1s level's depth is set against its mean over eight O, or two atoms of that metal, drawn at random from the perfect cell, and the difference is added to the initial-state shift. A defect's cell is aligned with the perfect one on the levels of the half of the atoms that lie furthest from the defect. The atoms described are any hydroxyl's O, the nearest metal to any H on metal and, where electrons are trapped, the nearby metal or pair of metals whose spheres gain most s electrons in r²SCAN. Beside an H, those must also match the metals that hold the electrons in our DFT code. If that leaves no O or no metal, the most changed one is added, which is that within 4 Å whose 1s level the defect moves most, up or down. In, Ga and Zn count as bonded to O within 2.65, 2.35 and 2.5 Å, and to H within 2.45, 2.2 and 2.25, and H to O within 1.3.", "film's_making": "The film is modelled by 8 cubic, periodic and stoichiometric cells of 168 atoms, with no surface and no hydrogen of their own. A learned potential cooled each from a melt, at 10 K/ps from 1,900 to 700 K, at no pressure. r²SCAN relaxed the cells to zero pressure, though a cube keeps a shear stress of about 1 GPa, and aged them: it put a vacancy (neutral, and +2) or a proton at each O, or a hydride beside each metal atom, relaxed, undid that and relaxed again, and kept any form that was over 0.04 eV lower with no O–O or metal–metal bond. A wider search can still find lower ones. A sputtered or ALD film isn't made so, and its structure may differ.", "known_errors": "An initial-state shift can have the wrong sign beside a defect: in our first 450 or so defects, r²SCAN's hole added 0.4 to 1.0 eV at a hydroxyl, and took 0.3 to 1.0 eV from a metal with trapped electrons, 0.2 ± 0.1 from a hydride's metal and 0.1 ± 0.2 from an O beside a vacancy. Beside a charged defect that was alone, with no free carriers, the shifts would be roughly 0.2 eV higher for each positive charge and lower for each negative one, which can be 100% of them, and that isn't added. The few drawn atoms leave the zero of the shifts with a hole unsure by about 0.04 eV, or 8% of a shift of 0.5 eV. In five defects' cells, a cutoff of 600 eV or four k-points moved r²SCAN's shifts by at most 0.01 eV, or 2% of their mean size. Between gases, such shifts were within about 5% of those of PySCF with all electrons, though each metal had only two or three gases. No larger cell was tried, and no second code has repeated a film.", "lab_check": "Against hydroxyls' measured O 1s shifts in eight crystalline hydroxides and oxyhydroxides, r²SCAN's were 14% (0.16 eV) off on average, mostly too small, which passes our bar of 25%. LAK's and HSE06's were 12% off. In amorphous InGaZnO₄, ZnGa₂O₄ and ZnAl₂O₄, seven separations of O 1s from a metal's line, less the same in that metal's own oxide, were 92% (0.23 eV) off in r²SCAN, which misses that bar, though the sources themselves scatter by 0.1 to 0.3 eV. The shifts of metal–metal bonds in GaSe and InSe had the right sign and were 33% too small, but are too few for a test. No shift at a vacancy or a hydride was checked.", "series": "XPS shifts: single H atoms in oxygen vacancies in amorphous InGaZnO₄", "cell": {"name": "cell 5, site 159", "atoms_with_no_defect": "In24 Ga24 Zn24 O96", "side_Å": 12.84, "film's_density_g/cm³": 5.84}, "charge": "−1", "hydrogen_is": "H on metal", "metals_about_the_vacant_site_in_the_perfect_film": "Ga2Zn", "atoms_within_4_Å_of_the_defect_or_described_below,_by_their_numbers_in_this_cell,_xyz_in_Å": "the vacant site: 0.14 -0.61 1.29; H 167: 0.00 0.00 0.00; Zn 48: -1.43 -0.59 1.19; Ga 38: 1.57 0.07 0.17; Ga 46: 0.33 -1.51 2.83; O 111: 2.21 -1.64 0.69; O 100: 0.29 2.57 0.85; O 101: 2.30 0.27 -1.47; O 128: -2.77 -0.26 -0.47; O 97: 2.17 -0.82 3.31; O 78: -0.94 0.15 -2.74; O 130: -2.14 1.14 1.87; O 95: 2.60 1.19 1.27; O 158: -2.42 -2.37 1.48; Zn 55: -0.59 2.21 2.55; O 160: 0.81 -3.39 2.72; Ga 35: -2.28 -0.88 -2.13; In 3: 1.37 -3.32 -0.07; O 151: -0.30 -1.59 4.62; O 157: -1.73 -2.61 -1.60; Ga 30: 2.67 0.99 3.21; Zn 68: 1.78 1.66 -2.65; Zn 59: -2.94 2.12 0.30; In 15: -0.13 3.56 -0.91; Zn 57: -1.77 1.88 -2.72; O 116: 1.24 -2.86 -2.11; O 73: -2.08 2.95 -1.21; O 145: -0.43 -4.24 0.12; O 119: 1.47 2.44 3.33; In 13: 3.76 -1.91 2.06; In 18: -1.13 -4.26 2.10; O 88: -1.09 1.41 4.48", "about_this_form": ["In r²SCAN this form's highest filled level lies over the conduction edge or within 0.3 eV of it, so in a larger cell the band may take its electrons.", "Its H is bonded as at charge +1, and metals nearby trap the two further electrons. Except in Ga-rich films with no In, such forms nearly always lie over their site's form at +1 in HSE06, even with the Fermi level at the conduction edge."], "atoms": [{"line": "O 1s of atom 151", "is": "the most changed O within 4 Å", "neighbours_(and_how_many_O_each_metal_has)": "Ga at 1.83 Å (4 O), Ga at 1.90 Å (3 O), Zn at 1.93 Å (4 O)", "from_the_defect_Å": 3.5, "in_the_perfect_film": "Ga at 1.83 Å (4 O), Ga at 1.85 Å (4 O), Zn at 1.94 Å (4 O)", "moved_from_there_Å": 0.51, "initial-state_shift_in_r²SCAN_eV": -0.2, "of_which_the_change_from_the_perfect_film_eV": -0.33, "shift_with_the_hole_eV": {"r²SCAN": -0.21, "LAK": -0.23, "HSE06": -0.23}}, {"line": "Ga 2p of atom 38", "is": "the nearest metal to an H on metal", "neighbours": "O at 1.80, 1.88 and 1.90 Å; H at 1.58 Å; nearest metal Zn at 3.23 Å", "from_the_defect_Å": 1.58, "in_the_perfect_film": "O at 1.79, 1.85, 1.87 and 1.91 Å; nearest metal Ga at 3.02 Å", "moved_from_there_Å": 0.26, "initial-state_shift_in_r²SCAN_eV": 0.09, "of_which_the_change_from_the_perfect_film_eV": -0.01, "shift_with_the_hole_eV": {"r²SCAN": -0.1, "LAK": -0.14, "HSE06": -0.13}}, {"line": "Ga 2p of atom 46", "is": "a metal with a share of the trapped electrons", "neighbours": "O at 1.90, 1.95 and 2.03 Å; nearest metal Zn at 2.57 Å", "from_the_defect_Å": 1.79, "in_the_perfect_film": "O at 1.83, 1.85, 1.86 and 1.86 Å; nearest metal Ga at 3.02 Å", "moved_from_there_Å": 0.33, "s_electrons_gained_in_r²SCAN": 0.18, "initial-state_shift_in_r²SCAN_eV": -0.08, "of_which_the_change_from_the_perfect_film_eV": -0.39, "shift_with_the_hole_eV": {"r²SCAN": -0.56, "LAK": -0.58, "HSE06": -0.63}}], "other_atoms_within_4_Å": {"columns": "the atom (and its neighbours), its distance from the defect in Å, its initial-state shift in r²SCAN, and the change in that from the perfect film, in eV", "rows": ["Zn 48 (3 O and 1 H, was 4 O) 1.57 0.71 0.66", "O 111 (In2Ga) 2.39 0.28 0.11", "O 100 (InGaZn) 2.72 -0.71 -0.10", "O 101 (InGaZn) 2.75 -0.47 -0.20", "O 128 (InGaZn) 2.83 -0.24 -0.17", "O 97 (In2Ga2) 2.87 0.59 0.06", "O 78 (GaZn2) 2.90 -0.46 0.03", "O 130 (InZn3) 2.93 0.05 0.01", "O 95 (InGa3) 3.05 0.38 0.04", "O 158 (In2GaZn) 3.12 0.04 -0.13", "Zn 55 (5 O) 3.17 -0.17 -0.01", "O 160 (In2Ga) 3.20 0.25 -0.33", "Ga 35 (4 O) 3.24 -0.28 0.01", "In 3 (4 O) 3.28 0.09 0.00", "O 157 (Ga3) 3.52 0.42 -0.04", "Ga 30 (4 O, was 5 O) 3.55 0.51 0.11", "Zn 68 (4 O) 3.60 0.06 0.13", "Zn 59 (4 O) 3.64 -0.48 0.04", "In 15 (5 O) 3.67 -0.38 0.04", "Zn 57 (4 O) 3.75 0.09 0.07", "O 116 (In2Ga) 3.77 0.29 0.04", "O 73 (InZn2) 3.81 -0.60 0.06", "O 145 (In2Zn) 3.86 -0.22 0.00", "O 119 (Ga2Zn2) 3.90 -0.15 0.14", "In 13 (5 O, was 6 O) 3.93 0.33 0.04", "In 18 (6 O) 3.95 0.00 -0.02", "O 88 (InGaZn2) 3.97 0.10 -0.07"]}, "initial-state_shifts_in_r²SCAN_of_the_cell's_95_O": {"mean_change_from_the_perfect_film_of_the_17_within_4_Å_eV": -0.05, "greatest_eV": {"here": 0.7, "at_the_same_sites_in_the_perfect_film": 0.68}, "number_over_+0.8_eV": {"here": 0, "at_the_same_sites_in_the_perfect_film": 0}}, "rough_addition_to_the_shifts_beside_the_defect_if_it_were_alone,_with_no_background_or_free_carriers,_as_a_point_charge_in_the_film's_calculated_static_permittivity_eV": -0.2, "mean_seconds_for_one_hole_on_16_vCPUs,_with_the_last_two_starting_from_r²SCAN's_orbitals": {"the start in PBEsol": 244, "r²SCAN": 432, "LAK": 504, "HSE06": 2892}, "run_times": ["r²SCAN ground state, with core levels and field gradients, in VASP, 2 runs (168 atoms): 502 to 742 s each on 16 vCPUs (AMD EPYC).", "single points with a core hole in r²SCAN, then LAK, then HSE06, in VASP, 3 runs (168 atoms): 3,578 to 4,470 s each on 16 vCPUs (AMD EPYC, Intel Xeon).", "LAK ground state, with core levels and field gradients, in VASP (168 atoms): 973 s on 16 vCPUs (Intel Xeon).", "HSE06 ground state, with core levels and field gradients, in VASP (168 atoms): 3,558 s on 16 vCPUs (AMD EPYC)."]}